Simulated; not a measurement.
{"formula": "HfTa2Ga", "space_group": "Cmcm", "property": "Bader charges", "method": {"name": "r²SCAN, with Bader's analysis of the density", "program": "our DFT code", "known_error": "In our tests on over 100 crystals, our DFT code's and VASP's mean charges of an element differed by 0.01 e in the median, and by about 0.3 e at most, in perchlorates, where our DFT code's match a calculation with all the electrons."}, "notes": ["A Bader charge is not an oxidation state: in a salt it's usually smaller, and in an alloy it also counts how the atoms share the space.", "Our own script averages the atoms' charges, and gives any maximum of the density on a bond between two like atoms of a non-metal or metalloid to those atoms.", "Electrons between the atoms, as in an electride, count as an atom's unless the density has a maximum there.", "The values leave out spin–orbit coupling."], "values": {"mean_charges_e": {"Hf": 1.34, "Ta": 0.11, "Ga": -1.55}, "mean_basin_volumes_Å3": {"Hf": 16.6, "Ta": 17.8, "Ga": 21.9}}, "structure": {"cell": {"a": 4.192, "b": 19.672, "c": 3.594}, "sites": [["Hf", "4c", 0, 0.195, 0.25], ["Ta", "4c", 0, 0.5575, 0.25], ["Ta", "4c", 0, 0.9386, 0.25], ["Ga", "4c", 0, 0.3368, 0.25]], "relaxed_in": "r²SCAN", "starting_structure": "a calculated one from the Alexandria database"}, "ground_state": {"method": "r²SCAN", "program": "our DFT code", "energy_above_hull_meV_per_atom": 75, "magnetic_order": "none"}, "run_times": {"this_property": ["Our DFT code, r²SCAN single point with Bader charges (8 atoms, 640 k-points): 67 s on 4 vCPUs (AMD EPYC)."]}}